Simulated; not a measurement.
{"step": "CCH2CHC* → CCHCHC* + H*", "face": "Ir(211)", "about": "Part of a network of reactions for the thermal atomic layer deposition of Ir on itself. The slab was cut from the crystal at rev-vdW-DF2's lattice (a = 3.859 Å), and is 8.5 Å thick, with its lowest 50% of atoms held. It has (111) terraces three atoms wide, between (100) steps. In rev-vdW-DF2's tests of this slab with Cl, CO and an adatom, a finer k-mesh than the energies' moved an energy of adsorption by up to 0.008 eV (0.4%), a wider cell (where the site was the same) by 0.009 eV (0.5%), and more held layers by 0.02 eV (1.2%), where the percentages are of those energies' mean size.", "method": "Plane-wave PAW DFT in our DFT code. rev-vdW-DF2 made the structures and vibrations, from starts that learned potentials proposed, and r²SCAN+rVV10, optB88-vdW and RPBE are single points on those structures. optB88-vdW is close kin to rev-vdW-DF2, so their agreement shows little, and RPBE has no dispersion, so it binds large fragments too weakly. A star marks what is adsorbed. Each fragment is alone in its cell on a clean face, where a film that grows is crowded and rough. Energies are electronic, with no zero-point energy unless they say so. The slab is Ir72, with its lowest 36 atoms held, in a cell of 1.09 nm² by 25 Å, with a dipole correction. Its k-mesh is 2×2 shifted for structures and 3×3 shifted for energies, which are extrapolated from a Gaussian smearing of 0.2 eV. Each energy had a search for lower electronic states. rev-vdW-DF2's also tested for a magnet, and the other methods have spin only where it found one. Wavenumbers are with the slab held still, so by the reduced mass the stretch of a bond to one of its atoms is too low, by up to about half where that atom is much the lighter. Reactants and products are each at their lowest found, and apart, from runs that aren't among those timed here. Atoms count as bonded within 1.22 times the sum of their covalent radii plus 0.1 Å, and hollows of different stacking aren't told apart.", "search": "The learned potential PET-MAD began 18 scans and 40 guesses with the bonds half made, and refined the lowest, which it also tried at 24 other places. Another learned potential climbed from 32 copies of the lowest tops. DFT tried 3 of the lowest paths, and a lower one may exist. Moves between sites and conformers are taken to be faster than the step. One calculator jumped between all these structures, which is the likely cause of any warning on its trajectory's energy.", "known_errors": ["Against 15 barriers of small molecules on Ru, Rh, Ir and NiAl, derived from measurements (three are those of functionals that match molecular beams, one of them RPBE), the mean absolute error was 0.41 eV (46% of the mean size) in rev-vdW-DF2, 0.50 (55%) in r²SCAN+rVV10, 0.35 (39%) in optB88-vdW and 0.16 (18%) in RPBE. On average rev-vdW-DF2 put the 7 from the gas 0.56 eV (77%) too low, the 5 splittings on the surface 0.29 eV (31%) too low and the 3 recombinations 0.28 eV (22%) too high. In rev-vdW-DF2, 29 differences between them of over 0.2 eV (0.87 on average) were 58% off, and 86% had the right sign. So rev-vdW-DF2 missed our pass mark (0.2 eV and 25%, with differences under 50% off and 85% right in sign). RPBE met it. Trends between faces are barely tested. No measured case had a halogen, a precursor or a large ligand, or was on Mo or a silicide.", "A random 162 steps were searched again on PET-MAD alone, about three times as hard and from another seed. In rev-vdW-DF2 its top was over 0.1 eV lower (about 14% of a typical barrier) in 24, and that much higher in 11. Only 10 of the lower ones were converged saddles that lead to the products, and those were at most 0.5 eV lower.", "As a test of the program alone, VASP made r²SCAN+rVV10 single points on the same structures for 1099 steps of smaller fragments without spin. Its barriers differed from our DFT code's by a mean 0.004 eV (0.6% of their mean size), and by at most 0.03."], "outcome": "The top is a saddle that was converged on DFT's forces, with a negative curvature along its mode. DFT relaxations from its two sides gave the structures before and after it. Those could stop at 0.05 eV/Å, so either may be a shelf and no true minimum.", "top_above_the_reactants_eV": {"rev-vdW-DF2": 0.95, "r²SCAN+rVV10": 0.94, "optB88-vdW": 1.11, "RPBE": 1.2, "range": "0.26 eV, 25% of their mean size (0.17 eV without RPBE)"}, "reaction_energy_eV": {"rev-vdW-DF2": -0.28, "r²SCAN+rVV10": -0.36, "optB88-vdW": -0.15, "RPBE": -0.19, "range": "0.21 eV, 86% of their mean size (0.21 eV without RPBE)", "signs": "agree"}, "rates": {"about": "By transition-state theory, at kT/h over the highest in free energy of the top and the two sides, with no tunnelling, diffusion or count of equivalent paths. Where two fragments meet, a constant is per site, and is to be multiplied by both coverages. The adsorbate's atoms vibrate harmonically on a rigid slab, with imaginary modes and those under 50 cm⁻¹ raised to that, which understates the entropy of what is loosely bound.", "°C": [200, 300, 400], "forward": {"rev-vdW-DF2_zero_point_change_to_the_top_eV": -0.16, "rev-vdW-DF2_prefactor_over_the_top_at_300_°C_per_s": "5.3e+12", "log10_rate_constant_per_s": {"rev-vdW-DF2": [4.3, 5.8, 6.9], "r²SCAN+rVV10": [4.4, 5.9, 7.0], "optB88-vdW": [2.6, 4.4, 5.7], "RPBE": [1.7, 3.6, 5.0], "range": [2.7, 2.3, 2.0], "range_without_RPBE": [1.8, 1.5, 1.3]}}, "backward": {"rev-vdW-DF2_zero_point_change_to_the_top_eV": -0.04, "rev-vdW-DF2_prefactor_over_the_top_at_300_°C_per_s": "7.3e+12", "log10_rate_constant_per_s": {"rev-vdW-DF2": [0.1, 2.4, 4.0], "r²SCAN+rVV10": [-0.6, 1.8, 3.5], "optB88-vdW": [-0.3, 2.1, 3.7], "RPBE": [-1.6, 1.0, 2.8], "range": [1.7, 1.4, 1.2], "range_without_RPBE": [0.7, 0.6, 0.5]}}}, "in_rev-vdW-DF2": {"apart": {"CCH2CHC*": "C to 2 Ir; C to 1 Ir; C to 3 Ir", "CCHCHC*": "C to 3 Ir (×2); C to 1 Ir (×2)", "H*": "H to 2 Ir"}, "along_the_path": {"before": {"eV_against_the_top_on_the_structures_mesh": -0.56, "parting_C4–H5_Å": 1.1, "bonded": "C to 3 Ir (×2); C to 1 Ir"}, "top": {"eV_against_the_top_on_the_structures_mesh": 0.0, "parting_C4–H5_Å": 1.52, "bonded": "C to 3 Ir (×2); C to 1 Ir; H to 1 Ir"}, "after": {"eV_against_the_top_on_the_structures_mesh": -0.94, "parting_C4–H5_Å": 3.59, "bonded": "C to 4 Ir; C to 1 Ir (×2); H to 2 Ir; C to 3 Ir"}}, "at_the_top": {"bonds_to_the_slab_Å": {"C1–Ir(s)": [2.06, 2.1, 2.12], "C2–Ir(s)": [2.22], "H5–Ir(s)": [1.74], "C7–Ir(s)": [1.99, 2.04, 2.05]}, "own_bonds_Å": {"C1–C2": 1.46, "C2–H3": 1.09, "C2–C4": 1.47, "C4–H6": 1.1, "C4–C7": 1.46}, "bader_charge_e": -0.67, "bader_charges_e": {"C1": -0.38, "C2": -0.07, "H3": 0.07, "C4": -0.01, "H5": -0.02, "H6": 0.09, "C7": -0.35}, "work_function_eV": {"clean": 5.53, "with_it": 5.0}, "d_band_centre_of_the_bonded_atoms_when_clean_eV": -2.07, "largest_move_of_a_slab_atom_Å": 0.21, "wavenumbers_cm-1": "940i 233 299 356 412 450 526 546 568 704 738 838 889 954 1075 1111 1233 1296 1422 3007 3054", "structure_Å": "C1 0.00 0.00 0.43; C2 -0.74 0.54 1.57; H3 -0.69 0.07 2.56; C4 -1.37 1.87 1.44; H5 -2.87 1.67 1.34; H6 -1.49 2.49 2.34; C7 -1.12 2.52 0.16; Ir(s) -0.28 1.28 -1.24; Ir(s) -1.95 -0.59 0.09; Ir(s) 0.37 -2.03 0.04; Ir(s) -3.95 1.23 0.05; Ir(s) -2.47 3.05 -1.28; Ir(s) 0.02 3.98 -0.58"}}, "run_times": ["a search for a fragment's poses with the learned potential PET-MAD (79 atoms): 410 s on 16 vCPUs (Intel Xeon).", "a search for a step's saddles with the learned potential PET-MAD (79 atoms): 1,344 s on 16 vCPUs (Intel Xeon).", "rev-vdW-DF2 search for a saddle and its ends in our DFT code, with the learned potential PET-MAD choosing the steps (79 atoms): 1,091 s on 16 vCPUs (AMD EPYC).", "rev-vdW-DF2 relaxation of a slab in our DFT code (72 atoms): 37 s on 16 vCPUs (AMD EPYC).", "rev-vdW-DF2 single point on a slab in our DFT code, with a search for lower electronic states, 3 runs (72 to 79 atoms): 23 to 381 s each on 16 vCPUs (AMD EPYC).", "r²SCAN+rVV10 single point on a slab in our DFT code, with a search for lower electronic states, 2 runs (72 to 79 atoms): 120 to 149 s each on 16 vCPUs (AMD EPYC).", "optB88-vdW single point on a slab in our DFT code, with a search for lower electronic states, 2 runs (72 to 79 atoms): 48 to 105 s each on 16 vCPUs (AMD EPYC).", "RPBE single point on a slab in our DFT code, with a search for lower electronic states, 2 runs (72 to 79 atoms): 37 to 55 s each on 16 vCPUs (AMD EPYC, Intel Xeon).", "searches for saddles and their ends with a learned potential, and not DFT (79 atoms): 10 s on one shared H100.", "rev-vdW-DF2 force constants of an adsorbate by finite differences in our DFT code, 2 runs (79 atoms): 301 to 417 s each on 16 vCPUs (AMD EPYC)."]}